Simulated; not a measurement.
{"material": "amorphous SiO₂/largely crystalline HfO₂ with an oxide layer of 50% La and 50% Sc", "family": "dipole layers between amorphous silica and largely crystalline hafnia", "design": {"dopant": "La", "codopant": "Sc", "share": 50}, "added_cations_1e14_per_cm2": {"La": 3.63, "Sc": 3.63}, "method": "Learned potentials made this structure. NEP89 quenched the two films, and PET-MAD relaxed them, and then, with every mass set to 25 u, melted the middle of the stack at 5000 K, held it at 3200 K for 4.5 ps, cooled it to 1400 K in 9 ps and then to 100 K, and relaxed it. r²SCAN at 500 eV (PAW, Γ point, dipole correction) then relaxed it for up to 12 steps, towards 0.12 eV/Å. Atoms tagged 0 stayed where the potentials put them, and those tagged 2 moved as one body. The undoped stacks' and crystalline oxides' values were calculated beforehand in the DFT code, with the same PAW files. A threshold shift is the vacuum step of a blank, which is the same stack with a layer of HfO₂, less this stack's.", "check_against_measurements": "This method missed its check: for six elements, differences between mean shifts were 0.32 V off, where 0.25 was allowed and predicting no change gives 0.44. That supports a large change's direction, and not its size. The other quantities are unchecked. Measured with Sc alone, in other stacks: −0.05 V for a whole film of its oxide, with fixed charge taken out (Adachi et al., ECS Transactions 11(4), 157, 2007).", "limits": "There is no silicon channel, gate metal or fixed charge, and the layer was put at the interface by hand. The potentials have no explicit long-range electrostatics. PET-MAD's energies favour large dipoles more than r²SCAN's do, so it probably exaggerates differences between layers. The slab's free faces can set its gap. The melt's height is fixed by an assumed volume for each oxide, which the added thickness mostly repeats.", "note": "This is one small glass. Its step scatters from glass to glass by 0.6 to 1.2 V, depending on the layer, so only the mean of many is a prediction. A state's shares are as the DFT code divides it among the atoms, and another division would give other shares.", "zero_of_the_shifts": "The blank only adds HfO₂ to HfO₂, which should shift nothing, yet its vacuum step lies 0.26 ± 0.05 V from that of the stack with no layer, for an unknown cause. So the zero of these shifts is unsure by about that much, and those from the blank were mostly more negative than the measured ones.", "threshold_shift_of_all_cells_V": {"mean": -0.437, "standard_error": 0.065, "cells": 128, "mean_from_the_stack_with_no_layer": -0.172}, "r2SCAN": {"vacuum_step_hafnia_less_silica_eV": 1.362, "slab_gap_eV": 2.37, "highest_filled_state_shares": {"O": 0.95, "Si": 0.0, "Hf": 0.04, "Sc": 0.0, "La": 0.0}, "lowest_empty_state_shares": {"O": 0.57, "Si": 0.43, "Hf": 0.0, "Sc": 0.0, "La": 0.0}, "threshold_shift_V": -2.533, "largest_force_left_eV_per_angstrom": 0.13, "dopants": {"La": {"effective_coordination_number": 4.78, "oxygen_bond_angstrom": 2.386, "share_of_its_oxygens_on_Si": 0.05, "share_of_its_oxygens_on_Hf": 0.95}, "Sc": {"effective_coordination_number": 4.96, "oxygen_bond_angstrom": 2.071, "share_of_its_oxygens_on_Si": 0.47, "share_of_its_oxygens_on_Hf": 0.63}}, "Si_O_Si_bridges": 43, "oxygens_on_one_Si": 9, "O_O_bonds": 0}, "structure_from_the_learned_potentials": {"cell_angstrom": [10.5, 10.5, 29.0], "elements": "O O O O O Si Si O O O O O O O Si O O Si O O O Si Si Si Si O O Si O O O Si O Si O O O O O O O Si O O O Si O Si O O Si Si O O Si O Si O O Si Si O O O Si O Si O O Si O Si Hf Hf Hf Hf Hf O O O O Hf O O Hf O Hf Hf Hf O O O O Hf O Hf O O O O O O O O O O O O O O O Hf Hf O Hf O Hf O O O Hf O Hf O O O O Hf O Hf O Hf Hf Hf O O O O O O O O O Hf O Sc O O Sc O O Sc O O Sc La O La La O O O O La", "tags": "11101111001111100001111010001011000001101101100001000001001011000110000121212121212221212211122211122221221121121221221211112211111121221221221111111111111111111111", "positions_angstrom": [[7.204, 7.216, 13.767], [10.313, 6.966, 12.085], [2.161, 4.777, 10.038], [6.349, 4.383, 5.725], [7.08, 8.914, 9.345], [5.775, 7.74, 13.251], [2.043, 3.883, 11.432], [5.325, 6.999, 11.808], [3.03, 7.819, 6.078], [0.044, 4.913, 8.456], [8.295, 9.738, 11.765], [9.578, 1.378, 11.932], [9.612, 5.814, 14.762], [5.594, 0.885, 14.728], [0.991, 8.004, 12.243], [4.617, 9.996, 6.246], [5.6, 1.878, 5.732], [1.66, 4.864, 8.512], [2.139, 3.711, 7.48], [1.988, 7.649, 13.449], [7.811, 7.207, 11.171], [4.859, 0.148, 13.487], [2.391, 8.471, 9.26], [7.954, 4.515, 5.99], [6.468, 6.279, 10.893], [3.749, 8.804, 8.427], [10.024, 2.492, 7.411], [2.183, 3.877, 5.859], [5.797, 2.734, 10.303], [4.959, 3.397, 7.805], [9.187, 0.236, 14.214], [10.294, 1.823, 10.546], [3.728, 3.622, 5.429], [8.817, 10.15, 6.126], [9.662, 0.844, 5.394], [1.021, 2.878, 5.264], [1.15, 9.013, 8.424], [5.719, 9.349, 12.996], [6.247, 6.466, 9.265], [2.187, 6.271, 7.917], [1.15, 2.597, 10.951], [4.438, 2.202, 11.154], [5.723, 0.973, 8.204], [9.57, 8.446, 9.85], [3.746, 1.694, 9.736], [6.803, 7.678, 8.277], [1.872, 5.429, 5.45], [10.202, 9.527, 8.908], [5.679, 7.827, 7.108], [5.082, 1.241, 12.24], [5.149, 3.364, 6.177], [10.038, 2.383, 5.783], [9.385, 9.998, 7.627], [8.171, 4.303, 7.605], [5.798, 0.552, 6.622], [3.551, 3.362, 11.769], [9.48, 3.697, 8.353], [8.848, 3.365, 5.244], [0.006, 0.445, 9.703], [4.233, 8.568, 6.912], [8.139, 8.661, 10.596], [9.303, 2.912, 9.78], [7.244, 10.468, 6.242], [8.555, 5.945, 5.473], [9.135, 7.288, 6.192], [1.639, 4.619, 12.797], [5.073, 2.24, 8.914], [8.223, 7.359, 7.551], [0.26, 7.228, 6.37], [1.817, 6.752, 6.406], [8.934, 8.699, 5.391], [9.514, 10.389, 12.71], [0.895, 1.338, 23.32], [4.977, 5.014, 19.65], [3.49, 3.088, 22.235], [2.428, 10.123, 18.314], [8.738, 6.588, 22.212], [3.63, 3.19, 20.13], [2.374, 4.836, 21.94], [6.121, 3.288, 19.527], [7.618, 4.838, 21.928], [4.984, 7.853, 16.435], [4.861, 3.092, 23.709], [7.303, 10.082, 23.745], [6.155, 1.336, 23.332], [6.363, 0.819, 18.63], [3.491, 6.589, 22.233], [0.22, 4.202, 14.317], [8.736, 10.087, 22.211], [2.047, 3.085, 23.756], [8.654, 4.464, 17.968], [0.949, 10.189, 19.83], [3.79, 9.763, 16.473], [6.155, 4.837, 23.329], [10.105, 3.087, 23.687], [0.9, 4.835, 23.322], [1.64, 4.894, 15.55], [3.316, 10.348, 13.688], [0.951, 9.795, 15.877], [4.9, 1.344, 21.75], [4.9, 8.338, 21.748], [7.304, 6.588, 23.743], [2.046, 6.588, 23.749], [6.255, 6.218, 16.5], [7.62, 8.337, 21.924], [10.147, 1.341, 21.73], [8.844, 2.93, 20.078], [6.381, 6.385, 19.556], [10.148, 8.342, 21.732], [6.34, 9.265, 16.838], [3.857, 1.456, 17.805], [6.157, 8.335, 23.327], [7.632, 2.671, 18.342], [7.303, 3.089, 23.745], [0.899, 8.339, 23.32], [3.41, 6.315, 20.121], [3.488, 10.091, 22.232], [4.859, 10.091, 23.704], [2.962, 7.188, 16.189], [2.045, 10.088, 23.753], [2.673, 6.639, 18.251], [9.374, 6.604, 20.1], [5.433, 0.593, 16.716], [6.317, 2.67, 16.737], [10.106, 6.589, 23.686], [4.859, 6.589, 23.708], [0.784, 3.098, 19.389], [10.162, 8.498, 19.575], [8.863, 10.026, 20.12], [5.831, 4.382, 15.741], [0.958, 5.488, 18.337], [10.02, 4.711, 19.534], [8.736, 3.088, 22.212], [4.765, 1.628, 19.661], [2.372, 1.34, 21.937], [10.148, 4.836, 21.734], [7.145, 4.17, 14.365], [2.374, 8.341, 21.939], [4.898, 4.842, 21.749], [3.704, 10.341, 19.928], [10.103, 10.093, 23.686], [7.619, 1.337, 21.934], [8.891, 8.273, 18.07], [10.321, 1.321, 19.502], [4.382, 7.908, 18.311], [8.679, 6.043, 12.934], [1.471, 8.266, 18.449], [4.623, 7.446, 14.364], [2.925, 5.928, 14.489], [9.09, 1.347, 17.82], [0.229, 2.579, 15.443], [10.187, 0.755, 16.041], [3.93, 4.946, 17.862], [4.209, 4.456, 14.762], [2.452, 9.087, 14.97], [6.492, 8.563, 19.46], [2.089, 8.127, 10.758], [2.068, 3.331, 17.391], [7.484, 2.912, 12.596], [0.385, 9.534, 12.401], [9.376, 4.095, 12.76], [6.993, 4.922, 11.518], [1.177, 1.105, 17.784], [8.606, 6.543, 16.705]]}, "structure_after_r2SCAN": {"cell_angstrom": [10.5, 10.5, 29.0], "elements": "O O O O O Si Si O O O O O O O Si O O Si O O O Si Si Si Si O O Si O O O Si O Si O O O O O O O Si O O O Si O Si O O Si Si O O Si O Si O O Si Si O O O Si O Si O O Si O Si Hf Hf Hf Hf Hf O O O O Hf O O Hf O Hf Hf Hf O O O O Hf O Hf O O O O O O O O O O O O O O O Hf Hf O Hf O Hf O O O Hf O Hf O O O O Hf O Hf O Hf Hf Hf O O O O O O O O O Hf O Sc O O Sc O O Sc O O Sc La O La La O O O O La", "tags": "11101111001111100001111010001011000001101101100001000001001011000110000121212121212221212211122211122221221121121221221211112211111121221221221111111111111111111111", "positions_angstrom": [[7.133, 7.062, 13.605], [10.262, 6.828, 11.846], [2.203, 4.727, 10.012], [6.349, 4.383, 5.725], [7.028, 8.915, 9.319], [5.71, 7.557, 13.045], [2.003, 3.818, 11.39], [5.272, 6.74, 11.648], [3.03, 7.819, 6.078], [0.044, 4.913, 8.456], [8.258, 9.685, 11.709], [9.553, 1.292, 11.92], [9.6, 5.757, 14.586], [5.665, 0.631, 14.413], [0.922, 7.863, 12.08], [4.617, 9.996, 6.246], [5.6, 1.878, 5.732], [1.66, 4.864, 8.512], [2.139, 3.711, 7.48], [1.888, 7.5, 13.287], [7.757, 7.151, 11.067], [4.856, -0.076, 13.203], [2.389, 8.447, 9.233], [7.954, 4.515, 5.99], [6.49, 6.127, 10.771], [3.749, 8.804, 8.427], [10.024, 2.492, 7.411], [2.183, 3.877, 5.859], [5.688, 2.757, 10.283], [4.959, 3.397, 7.805], [9.227, -0.033, 14.155], [10.233, 1.799, 10.542], [3.728, 3.622, 5.429], [8.817, 10.15, 6.126], [9.662, 0.844, 5.394], [1.021, 2.878, 5.264], [1.15, 9.013, 8.424], [5.679, 9.137, 12.627], [6.276, 6.388, 9.153], [2.187, 6.271, 7.917], [1.102, 2.565, 10.875], [4.354, 2.11, 11.084], [5.723, 0.973, 8.204], [9.525, 8.426, 9.788], [3.673, 1.666, 9.633], [6.803, 7.678, 8.277], [1.872, 5.429, 5.45], [10.202, 9.527, 8.908], [5.679, 7.827, 7.108], [5.076, 1.052, 12.0], [5.149, 3.364, 6.177], [10.038, 2.383, 5.783], [9.385, 9.998, 7.627], [8.171, 4.303, 7.605], [5.798, 0.552, 6.622], [3.455, 3.201, 11.784], [9.48, 3.697, 8.353], [8.848, 3.365, 5.244], [-0.007, 0.44, 9.682], [4.233, 8.568, 6.912], [8.097, 8.613, 10.552], [9.262, 2.884, 9.75], [7.244, 10.468, 6.242], [8.555, 5.945, 5.473], [9.135, 7.288, 6.192], [1.552, 4.58, 12.707], [5.032, 2.231, 8.894], [8.223, 7.359, 7.551], [0.26, 7.228, 6.37], [1.817, 6.752, 6.406], [8.934, 8.699, 5.391], [9.51, 10.27, 12.627], [0.653, 1.217, 22.95], [4.861, 4.922, 19.308], [3.248, 2.967, 21.865], [2.196, 9.965, 17.924], [8.496, 6.467, 21.842], [3.383, 3.056, 19.694], [2.131, 4.716, 21.569], [5.916, 3.172, 19.164], [7.376, 4.718, 21.557], [4.869, 7.75, 16.185], [4.618, 2.971, 23.338], [7.06, 9.961, 23.375], [5.912, 1.215, 22.961], [6.194, 0.688, 18.346], [3.248, 6.469, 21.862], [0.148, 4.082, 14.261], [8.494, 9.967, 21.841], [1.805, 2.965, 23.386], [8.456, 4.333, 17.603], [0.781, 10.061, 19.476], [3.819, 9.63, 16.05], [5.913, 4.717, 22.958], [9.863, 2.967, 23.317], [0.657, 4.714, 22.952], [1.664, 4.676, 15.402], [3.297, 10.181, 13.363], [1.138, 9.72, 15.929], [4.658, 1.223, 21.379], [4.658, 8.217, 21.378], [7.062, 6.467, 23.372], [1.803, 6.467, 23.378], [6.112, 6.14, 16.245], [7.377, 8.216, 21.554], [9.905, 1.22, 21.36], [8.597, 2.816, 19.73], [6.192, 6.341, 19.223], [9.906, 8.221, 21.362], [6.27, 9.082, 16.651], [3.71, 1.276, 17.431], [5.914, 8.214, 22.956], [7.464, 2.557, 18.007], [7.061, 2.968, 23.374], [0.657, 8.218, 22.949], [3.238, 6.15, 19.74], [3.246, 9.97, 21.861], [4.617, 9.97, 23.333], [2.812, 7.106, 15.889], [1.802, 9.968, 23.382], [2.486, 6.498, 17.897], [9.128, 6.513, 19.644], [5.375, 0.43, 16.419], [6.126, 2.493, 16.412], [9.864, 6.468, 23.316], [4.617, 6.469, 23.338], [0.54, 2.987, 19.184], [9.998, 8.389, 19.204], [8.674, 9.909, 19.749], [5.606, 4.312, 15.622], [0.813, 5.331, 18.063], [9.791, 4.604, 19.184], [8.494, 2.968, 21.842], [4.567, 1.503, 19.302], [2.13, 1.219, 21.567], [9.905, 4.715, 21.364], [7.093, 4.109, 14.346], [2.132, 8.221, 21.568], [4.656, 4.722, 21.379], [3.568, 10.179, 19.56], [9.861, 9.973, 23.315], [7.376, 1.216, 21.563], [9.116, 8.343, 17.469], [10.103, 1.186, 19.22], [4.143, 7.84, 18.003], [8.661, 5.905, 12.781], [1.365, 8.09, 18.233], [4.515, 7.383, 14.12], [2.821, 5.795, 14.26], [8.904, 1.218, 17.508], [0.037, 2.414, 15.258], [10.146, 0.589, 15.95], [3.95, 4.826, 17.436], [4.229, 4.434, 14.345], [2.428, 8.962, 14.714], [6.048, 8.563, 19.278], [2.063, 7.999, 10.684], [1.994, 3.176, 17.345], [7.398, 2.8, 12.682], [0.355, 9.409, 12.245], [9.332, 3.95, 12.674], [7.104, 4.801, 11.369], [0.987, 1.06, 17.576], [8.412, 6.55, 16.432]]}, "run_times": ["melt and quench of 2 cells with the learned potential PET-MAD, 64 runs (164 atoms): 2,180 to 5,998 s each on 4 vCPUs (AMD EPYC, Intel Xeon).", "r²SCAN relaxation, 128 runs (164 atoms): 141 to 934 s each on 16 vCPUs (AMD EPYC, Intel Xeon).", "HSE06 single point, 4 runs (164 atoms): 595 to 769 s each on 16 vCPUs (AMD EPYC, Intel Xeon)."]}